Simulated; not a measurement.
{"formula": "Rh2TiIn", "space_group": "I4/mmm", "property": "Bader charges", "method": {"name": "r²SCAN, with Bader's analysis of the density", "program": "our DFT code", "known_error": "In our tests on over 100 crystals, our DFT code's and VASP's mean charges of an element differed by 0.01 e in the median, and by about 0.3 e at most, in perchlorates, where our DFT code's match a calculation with all the electrons."}, "notes": ["A Bader charge is not an oxidation state: in a salt it's usually smaller, and in an alloy it also counts how the atoms share the space.", "Our own script averages the atoms' charges, and gives any maximum of the density on a bond between two like atoms of a non-metal or metalloid to those atoms.", "Electrons between the atoms, as in an electride, count as an atom's unless the density has a maximum there."], "structure": {"cell": {"a": 4.232, "c": 6.911}, "sites": [["Rh", "4d", 0, 0.5, 0.25], ["Ti", "2a", 0, 0, 0], ["In", "2b", 0, 0, 0.5]], "relaxed_in": "r²SCAN", "starting_structure": "a calculated one from the Open Quantum Materials Database"}, "values": {"mean_charges_e": {"Rh": -0.98, "Ti": 1.51, "In": 0.46}, "mean_basin_volumes_Å3": {"Rh": 18.6, "Ti": 9.7, "In": 15.0}}, "ground_state": {"method": "r²SCAN", "program": "our DFT code", "energy_above_hull_meV_per_atom": 0, "magnetic_order": "none"}, "run_times": {"this_property": ["Our DFT code, r²SCAN single point with Bader charges (4 atoms, 3,456 k-points): 23 s on 4 vCPUs (AMD EPYC)."]}}